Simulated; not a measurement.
{"formula": "NaMoSbO5", "space_group": "P2_1/c", "property": "elastic stiffness", "method": {"name": "r²SCAN, from the stresses under strains of about 1% with the atoms relaxed, at 0 K", "program": "dft", "known_error": "In our tests of r²SCAN on semiconductors and insulators without moments, the bulk modulus was typically 6% from the measured one (167 crystals), and the shear modulus 4%, mostly too high (57)."}, "notes": ["The constants are the independent ones, in Voigt's notation, with x along a and y in the plane of a and b.", "The first three moduli are a polycrystal's, as Hill's means of Reuss's and Voigt's bounds, and they give the sound speeds and the Debye temperature. The hydrostatic bulk modulus is a single crystal's, in the limit of zero pressure. The minimum conductivity is Cahill's estimate of what vibrations alone would carry in the same solid fully disordered, at high temperature, and isn't the crystal's.", "An elastically stable crystal can still have unstable vibrations.", "The values leave out spin–orbit coupling.", "The remaining notes are on the crystal's structure and ground state.", "In a wide-gap oxide of Ti, V, Nb, Ta, Mo or W, the gap in r²SCAN is typically 0 to 15% below the measured edge of absorption, by our tests."], "values": {"bulk_modulus_GPa": 41.5, "shear_modulus_GPa": 19.5, "young_modulus_GPa": 50.6, "poisson_ratio": 0.3, "elastically_stable": true, "elastic_constants_GPa": {"C11": 78.1, "C12": 34.9, "C13": 29.4, "C22": 57.9, "C23": 23.9, "C33": 69.3, "C44": 23.8, "C55": 15.2, "C66": 27.1, "C15": 2.8, "C25": 8.8, "C35": -4.5, "C46": 4.4}, "density_g_per_cm3": 4.15, "hydrostatic_bulk_modulus_GPa": 40.6, "bulk_modulus_bounds_GPa": [40.6, 42.4], "shear_modulus_bounds_GPa": [18.0, 21.0], "universal_anisotropy_index": 0.87, "bulk_over_shear_modulus": 2.13, "young_moduli_along_x_y_z_GPa": [53.3, 35.3, 51.4], "linear_compressibilities_along_x_y_z_per_TPa": [4.63, 12.0, 7.97], "longitudinal_sound_speed_km_per_s": 4.04, "transverse_sound_speed_km_per_s": 2.17, "mean_sound_speed_km_per_s": 2.42, "debye_temperature_K": 286, "minimum_lattice_thermal_conductivity_W_per_m_K": 0.73}, "structure": {"cell": {"a": 8.567, "b": 10.89, "c": 5.636, "beta": 102.42}, "sites": [["Na", "4e", 0.0854, 0.1401, 0.0307], ["Mo", "4e", 0.2002, 0.5926, 0.0597], ["Sb", "4e", 0.4513, 0.1609, 0.8275], ["O", "4e", 0.0634, 0.6846, 0.1646], ["O", "4e", 0.1243, 0.5455, 0.7625], ["O", "4e", 0.2452, 0.0425, 0.7512], ["O", "4e", 0.3374, 0.2368, 0.0587], ["O", "4e", 0.3852, 0.6726, 0.0748]], "relaxed_in": "r²SCAN", "starting_structure": "a measured one from the Crystallography Open Database"}, "ground_state": {"method": "r²SCAN", "program": "dft", "energy_above_hull_meV_per_atom": 0, "magnetic_order": "none"}, "run_times": {"this_property": ["r²SCAN relaxation in a fixed cell for the elastic constants, 9 runs (32 atoms, 40 k-points): from 17 s (1 step) to 57 s (7 steps) on 16 vCPUs (AMD EPYC), summing to 5.8 min."]}}